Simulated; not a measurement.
{"formula": "Sr3Rh2O9", "space_group": "R-3c", "property": "altermagnetism and spin splitting", "method": {"name": "r²SCAN", "program": "dft", "known_error": "Its classing of a given order agreed with a second analysis for all 137 antiferromagnets in our tests, so it is as sure as the calculated order and structure."}, "notes": ["The remaining notes are on the crystal's structure and ground state.", "r²SCAN can choose the wrong magnetic order, or give one to a crystal that really has none."], "caution": "The crystal's structure or ground state is in some doubt; see the notes after the results.", "structure": {"cell": {"a": 9.603, "c": 13.412}, "sites": [["Sr", "18e", 0.332, 0, 0.25], ["Rh", "12c", 0, 0, 0.1468], ["O", "18e", 0.8442, 0, 0.25], ["O", "36f", 0.0011, 0.1695, 0.4167]], "relaxed_in": "r²SCAN", "starting_structure": "a calculated one from the Alexandria database"}, "values": {"is_altermagnet": false, "largest_spin_moment_within_a_sphere_μB": 1.01, "best_other_order_less_best_altermagnet_meV_per_magnetic_atom": -63}, "ground_state": {"method": "r²SCAN", "program": "dft", "energy_above_hull_meV_per_atom": 17, "magnetic_order": "antiferromagnetic"}, "notes_on_the_results": {"notes": ["In the calculated order, spins are opposed in all of the Rh–Rh pairs at 2.77 Å and in all at 3.94 Å. The real crystal's pattern can be another.", "It isn't an altermagnet, since an inversion takes one spin's atoms to the other's, which makes the two spins' bands the same at every k-point. Of the orders that were searched, the best altermagnet lies 63 meV per Rh higher. That compares the best order of each sort on the structure and k-points of the search's rougher runs, and so leaves out what each gains by relaxing.", "The remaining notes are on the crystal's structure and ground state.", "Without a U, the gap in r²SCAN of a compound with moments on an open d shell can be several times too narrow.", "The ground state leaves out spin–orbit coupling, which is strong on Rh, and can change or remove the moments, and with them the order and any gap."]}}